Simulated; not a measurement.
{"material": "amorphous Ga₃₆Sn₂₄In₂₀Zn₂₀ oxide", "nominal_atomic_percent": {"Ga": 14.29, "In": 7.94, "O": 60.32, "Sn": 9.52, "Zn": 7.94}, "how_its_cells_were_made": "The learned potential PET-MAD-S 1.6 cooled 6 melts of about 99 atoms (starting temperature 3100 to 4000 K) at 69 to 87 K/ps, with its pressure corrected to DFT's, to 45% of their starting temperature, and then to 300 K in a few ps. VASP, in r²SCAN+rVV10 without spin, then relaxed each glass's atoms and volume at 0 K. Springs kept the hot anions from pairing. So fast a quench leaves more disorder than a real glass has, and the composition may really crystallise or unmix.", "cell": "Number 4 of 6. One cell's values scatter about the glass's.", "atoms_in_the_cell": {"Ga": 15, "In": 7, "O": 61, "Sn": 10, "Zn": 8}, "structure": {"method": "A learned potential's quench, last relaxed in r²SCAN+rVV10 by our DFT code.", "cubic_cell_side_angstrom": 10.726, "positions_angstrom": {"Ga": [[3.94, 5.57, 7.09], [5.8, 8.25, 7.85], [0.1, 4.07, 6.92], [4.76, 2.06, 0.99], [2.89, 2.09, 6.15], [5.45, 5.17, 9.59], [1.95, 9.87, 4.89], [1.14, 5.8, 9.38], [6.19, 7.9, 0.13], [7.25, 2.9, 10.35], [8.88, 1.52, 7.94], [9.89, 6.34, 4.71], [7.18, 2.95, 2.82], [4.42, 9.75, 2.9], [2.45, 10.44, 0.81]], "In": [[8.34, 5.64, 1.51], [7.05, 5.59, 4.91], [8.47, 5.93, 8.39], [1.37, 7.74, 2.16], [9.25, 9.06, 6.85], [4.51, 0.1, 9.16], [1.17, 10.59, 8.31]], "O": [[8.03, 10.64, 5.57], [0.88, 0.43, 1.44], [7.75, 9.0, 10.69], [9.99, 0.18, 7.33], [1.86, 3.42, 7.13], [8.62, 5.7, 6.26], [10.68, 3.05, 0.88], [5.68, 10.12, 4.37], [7.97, 3.59, 1.21], [2.85, 6.13, 5.64], [10.17, 8.49, 1.58], [6.21, 1.53, 2.14], [3.64, 0.57, 2.08], [1.49, 9.29, 6.61], [7.1, 4.18, 8.94], [2.97, 8.73, 1.39], [4.76, 2.09, 6.28], [6.1, 7.29, 4.19], [4.3, 4.19, 8.37], [2.93, 1.12, 7.81], [3.18, 3.43, 4.75], [9.64, 7.79, 8.4], [5.63, 9.29, 1.56], [8.76, 3.34, 3.77], [4.5, 7.4, 6.89], [3.68, 3.35, 1.88], [3.42, 6.01, 2.98], [8.55, 6.02, 3.47], [10.44, 10.12, 9.87], [5.56, 4.81, 6.16], [5.03, 8.72, 9.6], [2.62, 9.87, 9.74], [9.56, 2.72, 6.65], [10.47, 5.01, 8.44], [3.35, 8.89, 4.16], [6.79, 2.12, 4.7], [8.75, 1.98, 9.67], [7.23, 8.39, 6.64], [6.16, 1.08, 10.4], [8.95, 0.7, 1.35], [7.13, 1.66, 7.4], [6.48, 6.73, 8.98], [0.81, 1.79, 9.19], [5.32, 10.12, 7.41], [8.06, 9.71, 2.91], [6.0, 4.37, 3.26], [0.65, 6.35, 3.41], [2.55, 6.47, 8.36], [1.03, 7.23, 10.55], [9.33, 8.17, 4.96], [2.35, 0.91, 4.85], [4.23, 6.13, 10.71], [0.81, 9.3, 3.62], [0.31, 4.98, 5.39], [5.55, 3.77, 0.23], [1.3, 3.52, 3.04], [6.41, 6.42, 1.27], [9.05, 6.36, 10.5], [3.53, 1.67, 10.34], [10.21, 1.09, 3.87], [2.04, 4.36, 10.14]], "Sn": [[10.36, 1.31, 0.01], [2.0, 5.02, 4.19], [8.78, 1.77, 5.05], [9.77, 8.27, 10.36], [10.05, 10.2, 2.67], [6.06, 0.58, 5.98], [7.32, 8.82, 4.55], [4.77, 5.17, 1.73], [7.13, 10.59, 1.19], [2.55, 2.84, 8.97]], "Zn": [[2.67, 2.04, 3.24], [10.25, 2.86, 2.7], [3.15, 7.81, 10.2], [5.09, 3.42, 4.77], [4.23, 7.25, 4.67], [1.76, 3.7, 1.16], [2.5, 7.78, 6.98], [6.06, 3.33, 7.43]]}}, "density": {"method": "The volume that VASP's r²SCAN+rVV10 gave after the learned potential's quench.", "known_error": "It was 4% from the measured density (root mean square) in 45 oxide glasses and dense films.", "g_per_cm3": 6.1}, "thermal_conductivity": {"method": "Calculated by the harmonic theory of Allen and Feldman, in r²SCAN+rVV10 without spin, by our plane-wave PAW DFT code. That relaxed the cell's atoms again at its volume, to 0.003 eV/Å, and found its force constants by perturbation theory, at 500 eV and Γ. They were interpolated to 4×4×4 wavevectors, with the long-ranged forces of the Born charges. A mode's diffusivity sums its couplings to the others by the heat flux, and we gave that sum's delta function a Gaussian's standard deviation of 1 meV, which is four spacings of the lower half of the modes. The modes have Bose–Einstein statistics, and the structure is frozen at every temperature. Anharmonicity, the long free paths of sound waves, any electrons' heat and a film's interfaces are left out.", "known_error": "It usually reads low, and it failed its check on films. For about 55 bulk oxide glasses at room temperature, it gave a median 0.8 of the measured value, and 0.65 to 1.1 for eight in ten. About a quarter of those were measured as diffusivities, which we multiplied by our own heat capacities. For 19 oxide and nitride films the median was 0.8 too, but that range was 0.5 to 1.6, and it predicted the changes between one laboratory's films no better than assuming none. In–Zn and In–Ga–Zn oxides read 0.45 to 0.75, and no oxide of Hf or Zr could be checked. Other temperatures are nearly unchecked, and the cold values can be much lower still, as Si₃N₄'s was at 100 K.", "at_300_k_w_per_m_k": 0.862, "along_x_y_and_z_at_300_k_w_per_m_k": [0.865, 0.813, 0.909], "by_temperature_w_per_m_k": {"100 K": 0.46, "150 K": 0.62, "200 K": 0.731, "250 K": 0.808, "300 K": 0.862, "400 K": 0.929, "500 K": 0.965, "600 K": 0.987}}, "dielectric_response": {"method": "Perturbation theory in r²SCAN+rVV10 by our DFT code, on a shifted 2×2×2 mesh, with the ions' part from the harmonic modes at Γ. One soft mode can dominate that part in a cell.", "known_error": "These weren't themselves checked against measurements. In 356 oxide cells both constants were a median 2% above those of a method in VASP, whose static constant erred by about 25% against measured oxides. That one was 1.6 to 1.8 times too high for five of nine films with much La or Zr, and only 0.4 to 0.6 of the four highest measured constants, those of Nb₂O₅, SrTa₂O₆, LaLuO₃ and a bismuth borate.", "electronic_dielectric_constant": 4.06, "static_dielectric_constant": 14.1, "mean_born_charges_e": {"Ga": 3.04, "In": 3.26, "O": -2.06, "Sn": 4.02, "Zn": 2.15}}, "run_times": ["r²SCAN+rVV10 relaxation, perturbation theory with a field and Allen–Feldman sums in our DFT code (101 atoms): 752 s on 16 vCPUs (AMD EPYC)."]}